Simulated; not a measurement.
{"formula": "Cr2SbTe6", "space_group": "P-31m", "property": "relaxed structure and formation energy", "method": {"name": "r²SCAN+rVV10", "program": "dft", "known_error": "On layered crystals in our tests, it missed measured formation enthalpies by 0.08 eV per atom and volumes by 1.9% on average. Its competing phases and elements may have used any of our builds. Put on one zero, their energies agreed within 0.13 meV per atom in nine of ten, but about one magnetic run in fifty ended in another state."}, "notes": ["A learned potential took the relaxation's first steps, and DFT finished it. No distortion of lower symmetry was looked for, except any that an order of spins or orbitals brings, so the crystal may be unstable against one.", "The values with spin–orbit coupling rest on a further run, with no atom moved and the spins started along c. All the others leave it out.", "The hull is built from a list of measured and predicted phases of these elements, in the same method. Most of those were relaxed by a learned potential and then loosely by DFT, which in a few left the potential's cell as it was.", "In our tests the cohesive energies of 22 transition metals missed by 0.4 eV per atom on average, and a compound carries its elements' errors in proportion.", "The states at the Fermi level are averaged over about 0.1 eV.", "Our list of phases has no other structure of this formula, so none was compared.", "r²SCAN+rVV10 can give a metal moments that are too large, or that the real one lacks, and can choose the wrong order."], "structure": {"cell": {"a": 7.146, "c": 5.635}, "sites": [["Cr", "2c", "1/3", "2/3", 0], ["Sb", "1a", 0, 0, 0], ["Te", "6k", 0.3631, 0, 0.2681]], "relaxed_in": "r²SCAN+rVV10", "before_relaxation": {"source": "a calculated one from the Alexandria database", "space_group": "P-31m", "cell": {"a": 7.124, "c": 5.844}, "sites": [["Cr", "2c", "1/3", "2/3", 0], ["Sb", "1a", 0, 0, 0], ["Te", "6k", 0.3658, 0, 0.2571]]}}, "values": {"formation_energy_eV_per_atom": -0.268, "energy_above_hull_meV_per_atom": 23, "cohesive_energy_eV_per_atom": 3.08, "band_gap_eV": 0.0, "states_at_fermi_level_per_eV_per_atom": 0.38, "unenhanced_sommerfeld_coefficient_mJ_per_K2_per_mol_of_atoms": 0.89, "density_g_per_cm3": 6.61, "volume_Å3_per_atom": 27.69, "magnetic_order": "antiferromagnetic", "kind_of_order_is_decided_in_this_method": true, "net_moment_μB_per_formula_unit": 0.0, "formation_energy_with_spin_orbit_eV_per_atom": -0.269, "band_gap_with_spin_orbit_eV": 0.0, "states_at_fermi_level_with_spin_orbit_per_eV_per_atom": 0.38, "dimensions_of_bonding": 2, "is_polar": false, "nearest_neighbours_Å": {"Cr–Te": 2.74, "Sb–Te": 3.0}, "neighbours": {"Cr": "6 Te at 2.74 Å [CrTe₆ octahedron, angles 82 to 93°]", "Sb": "6 Te at 3.00 Å [SbTe₆ octahedron, angles 83 to 97°]", "Te": "2 Cr at 2.74 Å, 1 Sb at 3.00 Å and 1 Te at 3.26 Å"}, "lowest_mixture_of_other_formulas": [{"formula": "Cr5Te8", "space_group": "C2/m", "share_of_atoms": 0.578, "formation_energy_eV_per_atom": -0.442, "structure_is_from": "the Materials Project"}, {"formula": "Sb2Te3", "space_group": "R-3m", "share_of_atoms": 0.278, "formation_energy_eV_per_atom": -0.128, "structure_is_from": "the Materials Project"}, {"formula": "Te", "share_of_atoms": 0.144}], "energy_above_that_mixture_meV_per_atom": 23}, "notes_on_the_results": {"notes": ["Through its 6 Te, Cr shares edges with 3 Cr and 3 Sb. Through its 6 Te, Sb shares edges with 6 Cr.", "The strongest bonds, judged by their lengths, form layers, and the shortest contact between those is Te–Te at 3.26 Å.", "The formation energy is relative to antiferromagnetic bcc Cr, rhombohedral Sb and trigonal Te."]}, "run_times": {"relaxation_and_ground_state": ["The learned potential PET-OMat, first guess at the structure, which DFT may not use (9 atoms): 11 s on 4 vCPUs (AMD EPYC).", "r²SCAN+rVV10 single point, 10 runs (9 atoms): from 11 s (150 k-points, light settings) to 24 s (80 k-points, spin-polarised, light settings) on 4 vCPUs (AMD EPYC), summing to 3.0 min.", "r²SCAN+rVV10 single point, 6 runs (18 atoms, spin-polarised, light settings): from 8 s (75 k-points) to 19 s (96 k-points) on 16 vCPUs (AMD EPYC), summing to 88 s.", "r²SCAN+rVV10 relaxation, 4 runs (spin-polarised): from 20 s (9 atoms, 441 k-points, 3 steps) to 27 s (18 atoms, 245 k-points, 3 steps) on 16 vCPUs (AMD EPYC), summing to 97 s.", "r²SCAN+rVV10 single point with band energies (18 atoms, 245 k-points, bands at 76 k-points, spin-polarised): 48 s on 16 vCPUs (AMD EPYC).", "r²SCAN+rVV10 single point with density of states (18 atoms, 48 k-points, 384-point k-mesh for the density of states, spin-polarised): 24 s on 16 vCPUs (AMD EPYC).", "r²SCAN+rVV10+SOC single point with density of states (18 atoms, 48 k-points, 384-point k-mesh for the density of states): 80 s on 16 vCPUs (AMD EPYC).", "Together these used 1.7 vCPU-hours."]}}